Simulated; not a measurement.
{"formula": "Ra2B2O5", "space_group": "P-1", "property": "refractive index and optical absorption", "method": {"name": "r²SCAN by independent particles, moved to HSE06's gap, without excitons, local fields, phonons or spin–orbit coupling", "program": "dft", "known_error": "In our tests on 54 crystals with direct gaps over 1.2 eV, it missed the refractive index measured below the gap by 3% on average, while Abbe numbers were about a quarter too high, and absorption near the edge was often only half the measured."}, "notes": ["The remaining notes are on the crystal's structure and ground state.", "Nearly all the compounds of Ra from which the hull is built are copies of like elements' compounds, so a missing competing phase is likelier than usual.", "The gap in r²SCAN is typically 20 to 30% too narrow, by our tests."], "structure": {"cell": {"a": 4.553, "b": 6.473, "c": 10.43, "alpha": 78.38, "beta": 88.46, "gamma": 86.89}, "sites": [["Ra", "2i", 0.22, 0.1871, 0.0707], ["Ra", "2i", 0.259, 0.7193, 0.5838], ["B", "2i", 0.3083, 0.6197, 0.2094], ["B", "2i", 0.332, 0.1421, 0.6899], ["O", "2i", 0.2015, 0.4258, 0.2546], ["O", "2i", 0.223, 0.1541, 0.5679], ["O", "2i", 0.2827, 0.7317, 0.0855], ["O", "2i", 0.2838, 0.9843, 0.7936], ["O", "2i", 0.472, 0.6936, 0.3055]], "relaxed_in": "r²SCAN", "starting_structure": "a guess, made by putting other elements into another crystal's structure, with its cell estimated from like compounds, by learned potentials and a fit to DFT's volumes"}, "values": {"refractive_index_at_long_wavelengths": 1.7, "electronic_permittivity": 2.89, "refractive_index_at_589_nm": 1.72, "refractive_index_at_589_nm_by_polarisation": {"at 32° from a": 1.68, "at 20° from c": 1.73, "at 24° from b": 1.74}, "birefringence_at_long_wavelengths": 0.06, "birefringence_at_589_nm": 0.063, "abbe_number": 58, "onset_of_direct_absorption_at_1_per_μm_eV": 5.88, "onset_above_band_gap_eV": 0.79, "onset_of_direct_absorption_at_10_per_μm_eV": 6.69, "direct_absorption_at_589_nm_per_μm": 0, "efficiency_of_an_ideal_solar_cell_0.5_μm_thick_by_direct_absorption_percent": 0.0}, "ground_state": {"method": "r²SCAN", "program": "dft", "energy_above_hull_meV_per_atom": 0, "magnetic_order": "none"}, "notes_on_the_results": {"notes": ["Every transition is moved up by 1.07 eV, which makes the least direct gap 5.33 eV, as in HSE06. The band gap in HSE06 is 5.08 eV, and without phonons nothing is absorbed between the two.", "The transition across r²SCAN's least direct gap, at Γ, is weak: its Kane energy 2|p|²/m is 0.25 eV, as a mean over polarisations. The first transition at that point whose mean Kane energy is 1 eV or more lies 0.57 eV higher.", "Direct absorption that is under 1 per μm, but can still matter in a thick piece, begins at the least direct gap of 5.33 eV.", "Some polarisation reaches 1 per μm at 5.62 eV, and at 6.31 eV all of them do, a spread of 0.69 eV. The first polarisation lies at 37° from c and the last at 43° from c, 79° apart.", "Up to 12 eV, the mean ε₂, smoothed by 0.1 eV, has a peak of 3.0 at 9.3 eV.", "The onsets share the error of HSE06's gap. In our tests on crystals other than halides to which it gave 4 to 6 eV, HSE06 missed 14 measured band gaps by 0.4 eV on average, nearly always too narrow, and 28 edges of absorption by as much, either way."]}, "run_times": {"this_property": ["HSE06 single point with band energies (18 atoms, 24 k-points, bands at 5 k-points): 38 s on 16 vCPUs (Intel Xeon).", "r²SCAN single point with independent-particle optics, 2 runs (18 atoms, 64 k-points): 10 s (1 k-point for the optics, 54 empty bands) and 5.3 min (81 empty bands, k·p interpolation between the k-points) on 16 vCPUs.", "Together these used 97 vCPU-minutes."]}}